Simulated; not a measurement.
{"formula": "BaS3", "space_group": "P-42_1m", "property": "quasiparticle band gap", "method": {"name": "G₀W₀ from r²SCAN, without phonons or spin–orbit coupling, but for the values that name the coupling", "program": "dft", "known_error": "In our tests on 44 semiconductors without heavy atoms, none an oxide, G₀W₀ from r²SCAN missed the measured band gap by 0.15 eV on average, and was more often too wide."}, "notes": ["For the gap with spin–orbit coupling, each band edge is moved as the coupling moves it in r²SCAN.", "Excitons absorb light below this gap: by some tens of meV in a covalent semiconductor, by up to several tenths of an eV in an oxide, and by 1 to 4 eV where molecular ions or separate groups, such as NO₂⁻ or VO₄³⁻, hold them.", "The DFT code gives the quasiparticle levels, and our own scripts extrapolate them in plane waves and k-points and interpolate them onto a denser mesh of k-points.", "Coordinates of k are in the reciprocal axes of the conventional cell."], "caution": "Some of these results are doubtful; see the notes after them.", "values": {"band_gap_eV": 3.03, "gap_type": "direct, or nearly so", "valence_top_at": "Γ", "conduction_bottom_at": "Γ", "least_direct_gap_eV": 3.03, "numerical_error_eV": 0.06, "quasiparticle_weight_at_valence_top": 0.77, "quasiparticle_weight_at_conduction_bottom": 0.79, "gap_between_the_same_states_in_r²SCAN_eV": 1.78, "gap_between_the_same_states_with_bare_exchange_eV": 8.7, "band_gap_with_spin_orbit_eV": 3.01, "least_direct_gap_with_spin_orbit_eV": 3.01}, "measured": ["Measured on BaS3 (P-421m): band gap 2.51 eV (nanostructure, diffuse reflectance).", "Measured on BaS3 (P-421m): band gap 2.6 eV (film, 295 K, optical transmission).", "Measured on BaS3 (P-421m): optical gap 2.6 eV (give or take 0.1, at room temperature, from a Tauc plot of transmittance, on a polycrystalline film)."], "structure": {"cell": {"a": 6.874, "c": 4.16}, "sites": [["Ba", "2a", 0, 0, 0], ["S", "2c", 0, 0.5, 0.2069], ["S", "4e", 0.1797, 0.6797, 0.4775]], "relaxed_in": "r²SCAN+rVV10", "starting_structure": "a calculated one from the Materials Project"}, "ground_state": {"method": "r²SCAN+rVV10", "program": "dft", "energy_above_hull_meV_per_atom": 0, "band_gap_eV": 1.76, "magnetic_order": "none"}, "notes_on_the_results": {"notes": ["G₀W₀ starts from r²SCAN without rVV10, whose gap on this structure is 1.78 eV.", "Other k-points, in another valley or along a flat band, lie so near an edge in energy that whether the gap is direct is too close to tell. Taken at face value, the conduction band is 0.03 eV higher at a point near k = (0.03, 0.03, 0.17) than at Γ.", "On 32 k-points, with the screening and the empty bands cut off at 100 eV, G₀W₀'s gap is an unconverged 2.88 eV. Extrapolating the mesh, from 16 and 32 points, changes that by +0.01 eV. Extrapolating the basis, by runs with harder PAW files and cutoffs of up to 260 eV on a coarser mesh, and by a remainder that is fitted to higher cutoffs in small cells, changes it by +0.13 eV. The numerical error is about ±0.06 eV, mostly from the basis.", "The remaining notes are on the crystal's structure and ground state.", "Learned potentials relaxed some other structures of this formula and put them higher, and DFT didn't calculate them, so one may still be lower."]}, "run_times": {"this_property": ["G₀W₀@r²SCAN quasiparticle energies with their ground state, 6 runs (8 atoms): from 7 s (2 k-points, 474 bands, 100 eV screening cutoff) to 49 s (32 k-points, 474 bands, 100 eV screening cutoff) on 4 vCPUs (AMD EPYC), summing to 2.5 min.", "r²SCAN+rVV10 single point with band energies, 2 runs (8 atoms, 48 k-points): 7 s (bands at 1 k-point) and 8 s (bands at 6 k-points) on 4 vCPUs (AMD EPYC).", "r²SCAN single point, 2 runs (8 atoms): 5 s (48 k-points) and 9 s (192 k-points) on 4 vCPUs (AMD EPYC).", "r²SCAN single point with band energies, 3 runs (8 atoms, 48 k-points): from 6 s (bands at 5 k-points) to 11 s (bands at 54 k-points) on 4 vCPUs (AMD EPYC), summing to 24 s.", "r²SCAN+SOC single point with band energies (8 atoms, 48 k-points, with a search for the band edges over many further k-points): 11 s on 16 vCPUs (AMD EPYC).", "r²SCAN single point with band energies (8 atoms, 48 k-points, bands at 1 k-point): 7 s on 4 vCPUs (AMD EPYC).", "Together these used 17 vCPU-minutes."]}}